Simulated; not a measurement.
{"formula": "HfAuZn2", "space_group": "Cmcm", "property": "plasma frequency and Fermi velocity", "method": {"name": "r²SCAN", "program": "The DFT code and BoltzTraP2 26.3.1", "known_error": "In our tests on 28 metals, its plasma frequencies missed the measured ones by 13% in the median and were mostly too high, most of all in the magnets Fe and FeSn, at 1.7 and 2.6 times the measured."}, "notes": ["BoltzTraP2 interpolated the bands from 709 irreducible k-points. The sums over the Fermi surface are at 300 K, without spin–orbit coupling. The plasma frequency is Drude's, unscreened. All electrons are taken to have one mean free path λ, which isn't calculated. Correlations that make electrons heavier are left out."], "structure": {"cell": {"a": 3.11, "b": 19.979, "c": 4.334}, "sites": [["Hf", "4c", 0, 0.0947, 0.25], ["Au", "4c", 0, 0.3425, 0.25], ["Zn", "4c", 0, 0.4716, 0.25], ["Zn", "4c", 0, 0.7313, 0.25]], "relaxed_in": "r²SCAN", "starting_structure": "a calculated one from the Alexandria database"}, "values": {"plasma_frequency_eV": 4.75, "rms_fermi_velocity_1e5_m_per_s": 4.85, "resistivity_times_mean_free_path_1e-16_ohm_m2": 12.1, "lowest_plasma_frequency_eV": 3.03, "highest_plasma_frequency_eV": 6.01, "resistivity_times_mean_free_path_along_best_axis_1e-16_ohm_m2": 8.17, "resistivity_times_mean_free_path_along_worst_axis_1e-16_ohm_m2": 25.4}, "ground_state": {"method": "r²SCAN", "program": "dft", "energy_above_hull_meV_per_atom": 35, "magnetic_order": "none"}, "notes_on_the_results": {"notes": ["The plasma frequency is 6.01 eV along a, 4.74 along c and 3.03 along b, with a root mean square of 4.75. On their own k-mesh, these sums have 0.62 states per eV and atom at the Fermi level.", "The resistivity times λ is 8.17 × 10⁻¹⁶ Ω m² along a, 11.7 along c and 25.4 along b, with a harmonic mean of 12.1."]}, "run_times": {"this_property": ["r²SCAN single point with band energies (8 atoms, 450 k-points, bands at 112 k-points): 36 s on 4 vCPUs (Intel Xeon).", "r²SCAN single point with band energies, 4 runs (8 atoms, 450 k-points): from 13 s (bands at 330 k-points) to 23 s (bands at 320 k-points) on 16 vCPUs (Intel Xeon), summing to 63 s.", "BoltzTraP2, band interpolation and Boltzmann transport, 3 runs (8 atoms, 7 bands): from 4 s (112 irreducible k-points) to 7 s (709 irreducible k-points) on 4 vCPUs (AMD EPYC), summing to 16 s.", "Together these used 20 vCPU-minutes."]}}